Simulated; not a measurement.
{"formula": "Sn3O4", "space_group": "P4_2/mbc", "property": "band gap under pressure", "method": {"name": "r²SCAN, from cells of slightly less and more volume with the shape and atoms relaxed, at 0 K", "program": "dft", "known_error": "In our tests of r²SCAN on nine mostly stiff crystals without moments, the gap's dE/d ln V was on average 1.0 eV from the measured one and its dE/dP 7 meV per GPa, though a soft crystal's error per GPa can be many times that."}, "notes": ["The slopes leave out spin–orbit coupling, which can change them.", "The remaining notes are on the crystal's structure and ground state.", "The gap in r²SCAN is typically 20 to 30% too narrow, by our tests."], "caution": "Some of these results are doubtful; see the notes after them.", "values": {"gap_slope_with_pressure_meV_per_GPa": 4.8, "gap_slope_with_log_volume_eV": -0.31, "least_direct_gap_slope_with_log_volume_eV": -0.95, "hydrostatic_bulk_modulus_GPa": 64.4}, "structure": {"cell": {"a": 8.678, "c": 6.222}, "sites": [["Sn", "4d", 0, 0.5, 0.25], ["Sn", "8h", 0.1482, 0.1657, 0], ["O", "8g", 0.3314, 0.8314, 0.25], ["O", "8h", 0.1002, 0.6246, 0]], "relaxed_in": "r²SCAN", "starting_structure": "a guess, made by putting other elements into another crystal's structure, and relaxing or resizing it with learned potentials"}, "ground_state": {"method": "r²SCAN", "program": "dft", "energy_above_hull_meV_per_atom": 38, "band_gap_eV": 1.85, "band_gap_with_spin_orbit_eV": 1.84, "magnetic_order": "none"}, "notes_on_the_results": {"notes": ["With 2% less and more volume (steps of 0.02 in ln V), and the shape and atoms relaxed, the pressure changes by +1.35 and −1.23 GPa, which is a bulk modulus of 64.4 GPa. Each 1% of volume changes a by 0.39% and c by 0.22%.", "The r²SCAN gap changes by +5 meV when squeezed and by −7 meV when stretched, so dE/d ln V is −0.31 eV and dE/dP is 4.8 meV per GPa.", "The least direct gap changes by +18 meV when squeezed and by −20 meV when stretched, so its dE/d ln V is −0.95 eV and its dE/dP is 14.7 meV per GPa.", "A slope of under 1 eV in the volume is within the method's error, so even its sign is unsure."]}, "run_times": {"this_property": ["r²SCAN relaxation in a fixed cell, 5 runs (28 atoms, 72 k-points): from 14 s (1 step) to 21 s (4 steps) on 16 vCPUs (AMD EPYC), summing to 89 s.", "r²SCAN single point with band energies, 3 runs (28 atoms, 24 k-points, bands at 31 k-points): 11 to 14 s each on 16 vCPUs (AMD EPYC), summing to 38 s.", "Together these used 34 vCPU-minutes."]}}